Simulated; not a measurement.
{"material": "amorphous Ta₂O₅ on monolayer MoTe₂", "family": "amorphous insulators on monolayer channels", "design": {"channel": "MoTe2", "host": "Ta", "guest": null, "share": 0.1, "nitrogen": 0}, "what": "one periodic stack of amorphous Ta₂O₅ and monolayer MoTe₂, with two interfaces", "formula": "Mo12Ta38H8O99Te24", "method": "A stack is periodic, with one perfect trigonal prismatic sheet of 12 formula units between the two faces of a film of the insulator. The film was melted and quenched alone by the learned potential PET-MAD, with every mass set to 25 u, and four hydrogens on each face, which extra anions balance (two H₂O in an oxide). Restraints kept it within 21 Å, the anions apart, and each hydrogen on an anion near its face. That potential, with D3's dispersion, laid the sheet on the film and set the stack's height. Then r²SCAN+rVV10 relaxed its atoms for up to about eight steps at Γ, and r²SCAN at one other k-point lined up the sheet and the film's middle by the potentials at their atoms. The insulator's edges are medians over 6 cells of the glass alone, which PET-MAD quenched and r²SCAN relaxed. They are from PBE0 with 1/ε∞ of exact exchange, in one snapshot of PET-MAD's zero-point and 300 K vibrations. The sheet is cut from the 2H crystal, as r²SCAN+rVV10 relaxes that. Its edges are the free sheet's in HSE06, each moved as spin–orbit coupling moves r²SCAN's. The code is our DFT code, but for the crystal, the spin–orbit shifts and the glass's ε∞, which are VASP's.", "check_against_measurements": {"summary": "This method failed its check, against 20 barriers for holes by photoemission on MoS₂ and WS₂ of one or more layers. A change of insulator was 1.31 eV off (root mean square), where 0.5 was allowed and predicting no change gives 1.28. The values were 1.0 eV off, and the worst, one each of TiO₂ and ZnO, 2.5 eV. Three changes of channel on silica were 0.95 eV off, against 0.57. Six conduction edges by internal photoemission were from 0.4 eV too low to 1.4 eV too high. These figures are from before hydrogen was tethered to the anions in the melt. The channel's gap, which the barrier for electrons subtracts, is unchecked, as are the density, the permittivity and the bonds.", "properties": {}}, "caveats": ["The barriers rest on the dipoles of the film's faces, which the potential and the assumed amount of hydrogen set, and the standard errors leave that out. The potential feels no long-range field, and nothing keeps a film unpolarised. So a stack's barriers are for the film's middle, between faces whose own can differ by 2 eV. An insulator that is grown on a sheet may meet it quite differently, and its screening of the sheet's gap isn't included.", "A stack has a gap if r²SCAN gives it over 0.3 eV at its one k-point. The others are averaged in, and the mean is unsound if they are the majority.", "By our own rule, a cell is partly crystallised if its cations' strongest Bragg peak is over half a perfect crystal's. Glassy ones have 0.15 to 0.4 of it, and some lie between.", "The hybrid's gaps of these glasses can miss those of real films by about 2 eV either way. Silica's is 9.9 eV against a measured 8.9 (Afanas'ev and Stesmans, 2000).", "The quick quench leaves defects in some films, such as molecules of water, or silicon with under four anions."], "this_stack": {"electron_barrier_ev": 0.207, "hole_barrier_ev": 4.099, "r2scan_gap_at_one_k_point_ev": 0.997}, "mean_of_all_stacks": {"electron_barrier_ev": 0.472, "hole_barrier_ev": 3.834, "percent_with_a_gap": 100.0}, "partly_crystallised": false, "strongest_bragg_peak_of_the_cations": 0.24, "closest_pair_across_without_hydrogen": {"atoms": "Te–O", "angstrom": 3.05}, "hydrogens_on_no_anion": 0, "quench_ps": 13.8, "structure_from_learned_potential": {"lattice_angstrom": [[12.271, 0.0, 0.0], [-6.135, 10.627, 0.0], [0.0, 0.0, 26.81]], "sites_fractional": [["Mo", 0.1618, 0.6681, 0.0577], ["Te", 0.8298, 0.3346, 0.9911], ["Te", 0.8301, 0.3362, 0.1256], ["Mo", 0.3297, 0.0044, 0.0582], ["Te", 0.9957, 0.6688, 0.9906], ["Te", 0.9967, 0.6684, 0.1256], ["Mo", 0.1626, 0.1694, 0.0587], ["Te", 0.832, 0.8365, 0.9913], ["Te", 0.83, 0.8352, 0.1251], ["Mo", 0.3297, 0.5025, 0.0577], ["Te", 0.9965, 0.1691, 0.9915], ["Te", 0.9961, 0.1691, 0.1261], ["Mo", 0.4986, 0.8365, 0.0575], ["Te", 0.1617, 0.5009, 0.9909], ["Te", 0.1633, 0.5036, 0.1253], ["Mo", 0.497, 0.3365, 0.0582], ["Te", 0.1625, 0.0029, 0.9913], ["Te", 0.163, 0.0025, 0.1257], ["Mo", 0.6647, 0.6691, 0.0574], ["Te", 0.3295, 0.3352, 0.9913], ["Te", 0.3302, 0.3365, 0.1253], ["Mo", 0.8306, 0.0027, 0.0585], ["Te", 0.4977, 0.669, 0.9905], ["Te", 0.4978, 0.669, 0.1237], ["Mo", 0.6636, 0.1693, 0.0587], ["Te", 0.3295, 0.8361, 0.9915], ["Te", 0.3306, 0.8371, 0.1229], ["Mo", 0.8304, 0.5023, 0.058], ["Te", 0.4963, 0.1695, 0.992], ["Te", 0.4968, 0.17, 0.1253], ["Mo", 0.9969, 0.8353, 0.0585], ["Te", 0.6639, 0.5015, 0.9905], ["Te", 0.6641, 0.5026, 0.1247], ["Mo", 0.9961, 0.3353, 0.0587], ["Te", 0.6658, 0.004, 0.9915], ["Te", 0.6631, 0.0019, 0.1255], ["Ta", 0.0612, 0.8553, 0.4645], ["O", 0.4685, 0.7617, 0.5186], ["Ta", 0.6718, 0.3239, 0.3376], ["O", 0.928, 0.0252, 0.5712], ["Ta", 0.6216, 0.0337, 0.5822], ["O", 0.7604, 0.4594, 0.2912], ["Ta", 0.5558, 0.2279, 0.6527], ["O", 0.1747, 0.0223, 0.4313], ["O", 0.8341, 0.905, 0.6617], ["O", 0.4484, 0.7937, 0.2213], ["O", 0.1736, 0.7811, 0.5632], ["O", 0.8758, 0.1932, 0.4103], ["Ta", 0.531, 0.4575, 0.4101], ["Ta", 0.7258, 0.2076, 0.846], ["O", 0.8434, 0.5628, 0.8067], ["O", 0.0208, 0.4664, 0.2617], ["O", 0.6152, 0.7702, 0.7056], ["O", 0.5835, 0.5234, 0.7454], ["O", 0.2371, 0.0293, 0.5604], ["O", 0.95, 0.2016, 0.3113], ["O", 0.5413, 0.1749, 0.7177], ["Ta", 0.7987, 0.0911, 0.3498], ["O", 0.1404, 0.3565, 0.7348], ["O", 0.4047, 0.8414, 0.4489], ["O", 0.6886, 0.8305, 0.894], ["O", 0.4308, 0.5301, 0.3952], ["O", 0.9601, 0.6217, 0.6342], ["O", 0.3885, 0.0973, 0.629], ["O", 0.2943, 0.6781, 0.7632], ["O", 0.7551, 0.7749, 0.5706], ["O", 0.6693, 0.8238, 0.4409], ["Ta", 0.8249, 0.6339, 0.2833], ["Ta", 0.7864, 0.5298, 0.6463], ["O", 0.3074, 0.6987, 0.5865], ["O", 0.2265, 0.8613, 0.4766], ["Ta", 0.5276, 0.8529, 0.2836], ["O", 0.1979, 0.8334, 0.6583], ["O", 0.5733, 0.4125, 0.3519], ["O", 0.4328, 0.9313, 0.2958], ["O", 0.7643, 0.2377, 0.3395], ["Ta", 0.2411, 0.7855, 0.4028], ["O", 0.8476, 0.7876, 0.7463], ["O", 0.6837, 0.9981, 0.2939], ["O", 0.9855, 0.4233, 0.4666], ["O", 0.4175, 0.1195, 0.4771], ["Ta", 0.3387, 0.1252, 0.4147], ["Ta", 0.8551, 0.4275, 0.7727], ["O", 0.8197, 0.9521, 0.3633], ["O", 0.778, 0.0957, 0.8742], ["O", 0.0289, 0.5054, 0.7522], ["O", 0.2088, 0.7542, 0.3333], ["O", 0.6734, 0.621, 0.4165], ["Ta", 0.9281, 0.8654, 0.5558], ["Ta", 0.6798, 0.7703, 0.6376], ["O", 0.1838, 0.0905, 0.6707], ["O", 0.6271, 0.8959, 0.6063], ["O", 0.6397, 0.0073, 0.397], ["O", 0.3436, 0.9614, 0.3861], ["O", 0.3223, 0.296, 0.7414], ["O", 0.5577, 0.2062, 0.286], ["Ta", 0.1035, 0.4676, 0.5214], ["O", 0.0178, 0.4376, 0.3578], ["O", 0.4741, 0.7268, 0.3322], ["O", 0.0406, 0.2232, 0.647], ["Ta", 0.7738, 0.7898, 0.3939], ["O", 0.5822, 0.1864, 0.5749], ["O", 0.0195, 0.0848, 0.7341], ["O", 0.2126, 0.7251, 0.2222], ["O", 0.4405, 0.2871, 0.5551], ["O", 0.1477, 0.3326, 0.2408], ["O", 0.3821, 0.5614, 0.7198], ["O", 0.7969, 0.519, 0.7184], ["O", 0.6254, 0.1969, 0.8956], ["O", 0.7198, 0.6411, 0.6551], ["O", 0.6679, 0.316, 0.8035], ["O", 0.923, 0.8248, 0.4194], ["Ta", 0.433, 0.4315, 0.7044], ["Ta", 0.9005, 0.357, 0.4059], ["O", 0.2074, 0.3908, 0.3467], ["O", 0.7703, 0.0447, 0.7157], ["O", 0.0371, 0.2874, 0.5348], ["O", 0.9592, 0.7477, 0.5174], ["Ta", 0.1858, 0.5283, 0.7291], ["O", 0.541, 0.7876, 0.8072], ["Ta", 0.6472, 0.0918, 0.7259], ["Ta", 0.6803, 0.9272, 0.847], ["Ta", 0.1358, 0.6778, 0.6193], ["O", 0.5044, 0.9105, 0.7253], ["Ta", 0.1627, 0.2331, 0.6972], ["O", 0.4357, 0.96, 0.5539], ["O", 0.028, 0.8832, 0.6109], ["Ta", 0.3225, 0.5665, 0.3564], ["O", 0.2616, 0.4806, 0.5432], ["Ta", 0.129, 0.6458, 0.2765], ["O", 0.2399, 0.5704, 0.2944], ["O", 0.7306, 0.3558, 0.6436], ["Ta", 0.2028, 0.9799, 0.6304], ["O", 0.5005, 0.6382, 0.6214], ["Ta", 0.5843, 0.9114, 0.4541], ["O", 0.7852, 0.27, 0.7376], ["O", 0.9957, 0.6905, 0.277], ["O", 0.5083, 0.5536, 0.5295], ["O", 0.0132, 0.9647, 0.4993], ["O", 0.7788, 0.7212, 0.3289], ["Ta", 0.7497, 0.6255, 0.7721], ["O", 0.0504, 0.5167, 0.5753], ["Ta", 0.8569, 0.9536, 0.7314], ["O", 0.6333, 0.7761, 0.244], ["O", 0.0737, 0.7402, 0.4131], ["O", 0.6355, 0.0685, 0.7988], ["O", 0.1777, 0.5803, 0.6656], ["Ta", 0.3115, 0.7945, 0.5209], ["O", 0.6523, 0.0182, 0.5089], ["O", 0.3777, 0.291, 0.4223], ["Ta", 0.4337, 0.0759, 0.3252], ["O", 0.6123, 0.0874, 0.6512], ["Ta", 0.954, 0.1781, 0.5869], ["O", 0.7744, 0.4026, 0.3985], ["O", 0.5982, 0.4205, 0.4714], ["O", 0.3111, 0.1172, 0.3368], ["O", 0.7111, 0.5052, 0.5766], ["O", 0.8838, 0.3605, 0.8335], ["O", 0.7717, 0.6635, 0.2263], ["O", 0.6933, 0.6588, 0.8308], ["O", 0.2922, 0.3601, 0.6561], ["O", 0.7984, 0.942, 0.7992], ["Ta", 0.4749, 0.7527, 0.7446], ["Ta", 0.5704, 0.4455, 0.5365], ["Ta", 0.08, 0.3695, 0.298], ["O", 0.7966, 0.1629, 0.5864], ["O", 0.2559, 0.6308, 0.4001], ["O", 0.5276, 0.1823, 0.3801], ["Ta", 0.4123, 0.6251, 0.5628], ["O", 0.5132, 0.9319, 0.8798], ["O", 0.2051, 0.6319, 0.4926], ["O", 0.5206, 0.3644, 0.6631], ["Ta", 0.4132, 0.1165, 0.5468], ["H", 0.357, 0.7702, 0.219], ["H", 0.1911, 0.3937, 0.215], ["H", 0.5866, 0.7311, 0.2145], ["H", 0.6986, 0.7525, 0.2478], ["H", 0.529, 0.0148, 0.8914], ["H", 0.4569, 0.8689, 0.9033], ["H", 0.6351, 0.3541, 0.8259], ["H", 0.6921, 0.7127, 0.8577]]}, "structure_after_r2scan": {"lattice_angstrom": [[12.271, 0.0, 0.0], [-6.135, 10.627, 0.0], [0.0, 0.0, 26.81]], "sites_fractional": [["Mo", 0.1616, 0.6825, 0.0581], ["Te", 0.8297, 0.3508, 0.9914], ["Te", 0.83, 0.3518, 0.1251], ["Mo", 0.3297, 0.0223, 0.0579], ["Te", 0.9969, 0.6849, 0.9909], ["Te", 0.9969, 0.6835, 0.126], ["Mo", 0.1615, 0.1834, 0.0581], ["Te", 0.8348, 0.853, 0.9916], ["Te", 0.8314, 0.8518, 0.1244], ["Mo", 0.3285, 0.5183, 0.0576], ["Te", 0.9967, 0.1851, 0.9905], ["Te", 0.9963, 0.1847, 0.1255], ["Mo", 0.4996, 0.8529, 0.0577], ["Te", 0.1624, 0.5176, 0.9904], ["Te", 0.1633, 0.5179, 0.1256], ["Mo", 0.4976, 0.3527, 0.0578], ["Te", 0.1627, 0.0186, 0.9906], ["Te", 0.1641, 0.0194, 0.1261], ["Mo", 0.6652, 0.6839, 0.057], ["Te", 0.329, 0.3511, 0.9911], ["Te", 0.3295, 0.3516, 0.1244], ["Mo", 0.8313, 0.0197, 0.0582], ["Te", 0.4969, 0.6845, 0.9905], ["Te", 0.4985, 0.6842, 0.1231], ["Mo", 0.6618, 0.1845, 0.0585], ["Te", 0.3297, 0.8524, 0.9921], ["Te", 0.3311, 0.8544, 0.1228], ["Mo", 0.83, 0.519, 0.0579], ["Te", 0.496, 0.1863, 0.9912], ["Te", 0.4965, 0.1865, 0.1257], ["Mo", 0.0003, 0.8518, 0.0588], ["Te", 0.6642, 0.5177, 0.9898], ["Te", 0.6631, 0.5177, 0.1248], ["Mo", 0.9977, 0.3515, 0.0582], ["Te", 0.6657, 0.0204, 0.9918], ["Te", 0.6638, 0.0184, 0.1256], ["Ta", 0.0611, 0.8494, 0.4661], ["O", 0.4674, 0.7549, 0.5189], ["Ta", 0.6724, 0.3209, 0.3362], ["O", 0.9323, 0.024, 0.5716], ["Ta", 0.6203, 0.029, 0.5828], ["O", 0.7562, 0.4556, 0.2903], ["Ta", 0.5552, 0.2247, 0.6515], ["O", 0.1732, 0.0185, 0.434], ["O", 0.831, 0.9014, 0.6603], ["O", 0.4532, 0.8076, 0.2228], ["O", 0.1747, 0.7783, 0.5642], ["O", 0.8771, 0.1925, 0.4119], ["Ta", 0.5336, 0.4524, 0.4118], ["Ta", 0.7215, 0.2002, 0.8445], ["O", 0.8444, 0.5632, 0.8047], ["O", 0.0249, 0.4656, 0.2625], ["O", 0.6124, 0.7653, 0.7049], ["O", 0.5815, 0.5209, 0.7431], ["O", 0.2352, 0.0235, 0.5601], ["O", 0.9568, 0.2026, 0.3141], ["O", 0.5416, 0.1737, 0.7166], ["Ta", 0.8072, 0.0909, 0.3507], ["O", 0.1403, 0.3522, 0.7345], ["O", 0.4079, 0.8417, 0.4511], ["O", 0.6918, 0.8223, 0.8908], ["O", 0.4343, 0.5258, 0.3984], ["O", 0.958, 0.6153, 0.6347], ["O", 0.387, 0.0923, 0.6285], ["O", 0.2912, 0.6739, 0.7625], ["O", 0.7504, 0.7719, 0.5696], ["O", 0.6678, 0.8163, 0.4415], ["Ta", 0.8241, 0.6324, 0.2835], ["Ta", 0.7836, 0.5232, 0.6463], ["O", 0.3057, 0.6926, 0.5867], ["O", 0.2283, 0.8596, 0.479], ["Ta", 0.5388, 0.8498, 0.2832], ["O", 0.1957, 0.827, 0.6588], ["O", 0.5706, 0.4048, 0.3528], ["O", 0.4435, 0.9229, 0.3051], ["O", 0.7679, 0.2371, 0.3406], ["Ta", 0.2418, 0.7801, 0.4053], ["O", 0.8482, 0.7854, 0.7438], ["O", 0.6937, 0.9976, 0.2955], ["O", 0.9808, 0.4227, 0.4661], ["O", 0.4189, 0.1143, 0.477], ["Ta", 0.3358, 0.1194, 0.415], ["Ta", 0.8535, 0.4239, 0.7746], ["O", 0.8259, 0.9516, 0.367], ["O", 0.7766, 0.0901, 0.8709], ["O", 0.0257, 0.4993, 0.7519], ["O", 0.2056, 0.7497, 0.3367], ["O", 0.6778, 0.6155, 0.4182], ["Ta", 0.9242, 0.8605, 0.5564], ["Ta", 0.6764, 0.7653, 0.6377], ["O", 0.1839, 0.0873, 0.6698], ["O", 0.6207, 0.8878, 0.6069], ["O", 0.6438, 0.0044, 0.3985], ["O", 0.3411, 0.9564, 0.3895], ["O", 0.3231, 0.2943, 0.7393], ["O", 0.556, 0.1978, 0.2868], ["Ta", 0.0997, 0.4642, 0.5195], ["O", 0.0211, 0.4366, 0.3588], ["O", 0.4858, 0.7169, 0.3296], ["O", 0.0432, 0.2233, 0.6464], ["Ta", 0.7755, 0.7848, 0.3949], ["O", 0.5814, 0.1821, 0.5746], ["O", 0.0186, 0.0824, 0.7331], ["O", 0.219, 0.7312, 0.2265], ["O", 0.4378, 0.281, 0.5556], ["O", 0.1546, 0.3324, 0.2431], ["O", 0.3787, 0.5568, 0.7189], ["O", 0.7908, 0.5114, 0.7176], ["O", 0.6167, 0.1813, 0.8925], ["O", 0.7201, 0.6385, 0.6543], ["O", 0.6641, 0.3134, 0.8026], ["O", 0.9249, 0.8167, 0.4196], ["Ta", 0.4327, 0.4308, 0.702], ["Ta", 0.8982, 0.3545, 0.4045], ["O", 0.2158, 0.3916, 0.3469], ["O", 0.7681, 0.0416, 0.7134], ["O", 0.0338, 0.2854, 0.5344], ["O", 0.9606, 0.7437, 0.5197], ["Ta", 0.183, 0.5234, 0.7291], ["O", 0.5375, 0.7815, 0.806], ["Ta", 0.6455, 0.0881, 0.7259], ["Ta", 0.6769, 0.92, 0.847], ["Ta", 0.1332, 0.6721, 0.6196], ["O", 0.5015, 0.9062, 0.724], ["Ta", 0.1631, 0.2297, 0.6968], ["O", 0.4357, 0.9557, 0.5549], ["O", 0.0267, 0.8795, 0.6112], ["Ta", 0.3326, 0.5665, 0.3563], ["O", 0.259, 0.4773, 0.5411], ["Ta", 0.1292, 0.6453, 0.2782], ["O", 0.2408, 0.5716, 0.2975], ["O", 0.7314, 0.3498, 0.6428], ["Ta", 0.2013, 0.9738, 0.6304], ["O", 0.4971, 0.6263, 0.6213], ["Ta", 0.5876, 0.9085, 0.455], ["O", 0.7827, 0.2636, 0.7398], ["O", 0.995, 0.6881, 0.2798], ["O", 0.5038, 0.5448, 0.5281], ["O", 0.0055, 0.9562, 0.4991], ["O", 0.7769, 0.7175, 0.3302], ["Ta", 0.7491, 0.6233, 0.7695], ["O", 0.0492, 0.5155, 0.5735], ["Ta", 0.8551, 0.9508, 0.7304], ["O", 0.6379, 0.7774, 0.2397], ["O", 0.0731, 0.7298, 0.4175], ["O", 0.628, 0.0601, 0.7974], ["O", 0.1745, 0.5733, 0.6651], ["Ta", 0.3127, 0.7904, 0.5217], ["O", 0.655, 0.0141, 0.5103], ["O", 0.3793, 0.2864, 0.4245], ["Ta", 0.4359, 0.0683, 0.3271], ["O", 0.6082, 0.0824, 0.651], ["Ta", 0.9547, 0.1758, 0.5868], ["O", 0.7728, 0.4023, 0.3969], ["O", 0.6012, 0.4132, 0.4725], ["O", 0.3114, 0.1095, 0.3394], ["O", 0.7094, 0.5, 0.5768], ["O", 0.8801, 0.3592, 0.8345], ["O", 0.7745, 0.6694, 0.2277], ["O", 0.6935, 0.6587, 0.8273], ["O", 0.2918, 0.3563, 0.6542], ["O", 0.7929, 0.9368, 0.7964], ["Ta", 0.4708, 0.749, 0.744], ["Ta", 0.5687, 0.4392, 0.5367], ["Ta", 0.0883, 0.3722, 0.2981], ["O", 0.7953, 0.156, 0.5885], ["O", 0.27, 0.6341, 0.4003], ["O", 0.53, 0.1744, 0.3809], ["Ta", 0.4097, 0.6173, 0.5625], ["O", 0.5123, 0.921, 0.8808], ["O", 0.2045, 0.6312, 0.4912], ["O", 0.5236, 0.3644, 0.6607], ["Ta", 0.4112, 0.1112, 0.5464], ["H", 0.3599, 0.7805, 0.2215], ["H", 0.1756, 0.3578, 0.2088], ["H", 0.5926, 0.7444, 0.2081], ["H", 0.7016, 0.749, 0.2404], ["H", 0.5269, 0.0045, 0.8912], ["H", 0.4585, 0.8604, 0.9056], ["H", 0.6291, 0.3482, 0.8255], ["H", 0.6917, 0.7083, 0.8561]]}, "definitions": "The barrier for holes is the channel's valence edge less the insulator's, and that for electrons is the insulator's conduction edge less the channel's. By our own rule, the glass's valence edge passes over one filled level for every 20 anions, which in oxides usually puts it 0.2 to 0.7 eV under the highest, and with nitrogen can put it further. Its conduction edge passes over up to as many empty levels that are spread over fewer than ten atoms.", "run_times": ["r²SCAN and HSE06 on the channel in our DFT code, 2 runs (3 to 12 atoms): 17 to 235 s each on 16 vCPUs (AMD EPYC, Intel Xeon).", "melt, quench and vibrations of the glass with PET-MAD, 6 runs (98 atoms): 900 to 1,981 s each on 4 vCPUs (AMD EPYC, Intel Xeon).", "r²SCAN relaxation of the glass in our DFT code, 6 runs (98 atoms): 135 to 507 s each on 16 vCPUs (AMD EPYC, Intel Xeon).", "levels of the glass in our DFT code, once with HSE06 and twice with dielectric-dependent PBE0, 6 runs (98 atoms): 205 to 414 s each on 16 vCPUs (AMD EPYC).", "melt and quench of the film with PET-MAD, 16 runs (145 atoms): 1,955 to 2,826 s each on 4 vCPUs (AMD EPYC).", "relaxation of the sheet on the film with PET-MAD and D3, 16 runs (181 atoms): 426 to 715 s each on 4 vCPUs (AMD EPYC).", "r²SCAN+rVV10 relaxation of the stack in our DFT code, 16 runs (181 atoms): 100 to 354 s each on 16 vCPUs (AMD EPYC, Intel Xeon)."]}